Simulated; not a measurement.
{"formula": "Ba2AuScO4", "space_group": "P4/mmm", "property": "effective masses", "method": {"name": "r²SCAN without spin–orbit coupling or phonons, as the bare bands' conductivity masses, averaged over each edge's carriers at 300 K", "program": "The DFT code and BoltzTraP2 26.3.1", "known_error": "In our tests against HSE06 with spin–orbit coupling, r²SCAN's mean masses were 8% off for the electrons of 12 semiconductors and 13% off for the holes of nine, which were mostly too light."}, "notes": ["A carrier's mass is the harmonic mean over directions.", "The distance to the next band is the least at one k-point, among the states within 0.1 eV of the edge.", "Spin–orbit coupling on its heavy atoms can change the masses markedly.", "The remaining notes are on the crystal's structure and ground state.", "In our tests on compounds of Rh, Ir, Pd, Pt or Au with oxygen or a halogen, the gap in r²SCAN was typically 30 to 50% narrower than HSE06's, which may itself be too wide.", "With spin–orbit coupling a gap in r²SCAN is usually too narrow, so it needn't be nearer the real one than the gap without."], "values": {"electron_mass_mₑ": 1.1, "electron_masses_by_direction_mₑ": {"in the ab plane": 0.75, "along c": 6.2}, "electron_density_of_states_mass_mₑ": 2.3, "effective_density_of_conduction_states_at_300_K_per_cm3": 9e+19, "conduction_bottom_at": "X", "distance_to_the_next_conduction_band_eV": 1.75, "hole_mass_mₑ": 1.8, "hole_masses_by_direction_mₑ": {"in the ab plane": 2.8, "along c": 1.1}, "hole_density_of_states_mass_mₑ": 3.3, "effective_density_of_valence_states_at_300_K_per_cm3": 1.5e+20, "valence_top_at": "Z", "distance_to_the_next_valence_band_eV": 0.0}, "structure": {"cell": {"a": 4.127, "c": 8.333}, "sites": [["Ba", "2g", 0, 0, 0.2758], ["Au", "1c", 0.5, 0.5, 0], ["Sc", "1d", 0.5, 0.5, 0.5], ["O", "2e", 0, 0.5, 0.5], ["O", "2h", 0.5, 0.5, 0.2393]], "relaxed_in": "r²SCAN", "starting_structure": "a calculated one, made by putting other elements into a structure from the Materials Project or the Crystallography Open Database and relaxing it with the learned potential PET-OMat"}, "ground_state": {"method": "r²SCAN", "program": "dft", "energy_above_hull_meV_per_atom": 0, "magnetic_order": "none"}, "notes_on_the_results": {"notes": ["Two bands meet at the valence top."]}, "run_times": {"this_property": ["r²SCAN single point with band energies (8 atoms, 64 k-points, bands at 50 k-points): 9 s on 4 vCPUs (AMD EPYC).", "r²SCAN single point with band energies, 4 runs (8 atoms, 64 k-points): from 6 s (bands at 251 k-points) to 11 s (bands at 272 k-points) on 16 vCPUs (AMD EPYC), summing to 37 s.", "BoltzTraP2, band interpolation and Boltzmann transport (8 atoms, 5 bands, 537 irreducible k-points): 7 s on 4 vCPUs (Intel Xeon).", "Together these used 11 vCPU-minutes."]}}